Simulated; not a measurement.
{"formula": "BiTi8O7", "space_group": "Cmmm", "property": "electric field gradients and quadrupole couplings", "method": {"name": "r²SCAN", "program": "dft", "known_error": "In our tests on 74 crystals, none a known magnet or with a U, 83 quadrupole couplings lay typically 10% from the measured ones, but small ones can be far off, and in four salts with nearly degenerate d orbitals Fe's Mössbauer splittings were mostly 1.6 to 3 times too large."}, "notes": ["The gradients are for atoms at rest. Vzz is the tensor's principal value of largest size. A coupling is the size of eQVzz/h, for the isotope's tabulated quadrupole moment Q (Stone, IAEA, INDC(NDS)-0833, 2021, and for Bi arXiv:2503.19488). A site's number counts its element's sites in the structure's order. The gradients are calculated with harder PAW data than usual, which can change the gradients at elements other than Bi by about a tenth.", "Spin–orbit coupling is left out, which can move the gradients at and beside Bi. In our tests it moved some heavy elements' by next to nothing, and Bi's in Bi₂Se₃ by over half.", "The gradients are those of the magnetic state, whose order, uneven filling of the orbitals or slight distortion can give a site a gradient or an asymmetry that the structure's symmetry forbids. Where it makes a site's atoms differ, the largest is given. An NQR line leaves out the hyperfine field of that order, which would split it.", "The remaining notes are on the crystal's structure and ground state.", "Without a U, r²SCAN can turn an insulating oxide or halide with moments into a metal."], "caution": "Some of these results are doubtful; see the notes after them.", "structure": {"cell": {"a": 7.791, "b": 16.872, "c": 3.02}, "sites": [["Bi", "2a", 0, 0, 0], ["Ti", "4h", 0.328, 0, 0.5], ["Ti", "4j", 0, 0.2957, 0.5], ["Ti", "8p", 0.1841, 0.1713, 0], ["O", "2b", 0.5, 0, 0], ["O", "4j", 0, 0.1778, 0.5], ["O", "8q", 0.1777, 0.3795, 0.5]], "relaxed_in": "r²SCAN", "starting_structure": "a calculated one from the Materials Project"}, "values": {"sites": {"Bi": {"Vzz_1e21_V_per_m2": 56.9, "asymmetry": 0.1, "Vzz_axis": "along c (towards a neighbouring Bi)", "isotope": "209Bi", "quadrupole_coupling_size_MHz": 581, "highest_NQR_line_MHz": 96.7}, "Ti1": {"Vzz_1e21_V_per_m2": -1.69, "asymmetry": 0.26, "isotope": "49Ti", "quadrupole_coupling_size_MHz": 10.1, "highest_NQR_line_MHz": 2.15}, "Ti2": {"Vzz_1e21_V_per_m2": -3.81, "asymmetry": 0.75, "isotope": "49Ti", "quadrupole_coupling_size_MHz": 22.8, "highest_NQR_line_MHz": 4.59}, "Ti3": {"Vzz_1e21_V_per_m2": 2.39, "asymmetry": 0.2, "isotope": "49Ti", "quadrupole_coupling_size_MHz": 14.3, "highest_NQR_line_MHz": 3.04}, "O1": {"Vzz_1e21_V_per_m2": -5.34, "asymmetry": 0.13, "isotope": "17O", "quadrupole_coupling_size_MHz": 3.31, "highest_NQR_line_MHz": 0.989}, "O2": {"Vzz_1e21_V_per_m2": 2.42, "asymmetry": 0.94, "isotope": "17O", "quadrupole_coupling_size_MHz": 1.5, "highest_NQR_line_MHz": 0.4}, "O3": {"Vzz_1e21_V_per_m2": -1.67, "asymmetry": 0.36, "isotope": "17O", "quadrupole_coupling_size_MHz": 1.04, "highest_NQR_line_MHz": 0.303}}}, "ground_state": {"method": "r²SCAN", "program": "dft", "energy_above_hull_meV_per_atom": 29, "magnetic_order": "ferromagnetic", "kind_of_order_is_decided_in_this_method": false}, "notes_on_the_results": {"notes": ["By Löwdin's projections, Bi's p orbital along the axis of Vzz holds 1.03 electrons, and the two across it 1.38 each on average. These counts move charge from anions to cations, so they compare only between sites with like neighbours, and to about 0.03 electron. They can explain a change of tens of percent in a gradient, but no smaller one.", "At Ti1, Ti2, Ti3, O1, O2 and O3, a coarser mesh of k-points may change the gradient by up to a quarter, or by 0.04 × 10²¹ V/m² where it is small.", "Where the asymmetry is near 1, Vzz's sign and axis say little.", "The remaining notes are on the crystal's structure and ground state.", "The magnetic order is undecided, since the lowest states are too close to rank with confidence. DFT often gives a metal weak moments that the real one lacks, so this one's may not be real."]}, "run_times": {"this_property": ["r²SCAN single point with electric field gradients, 2 runs (16 atoms, spin-polarised, 800 eV cutoff): 47 s (432 k-points) and 1.9 min (960 k-points) on 16 vCPUs (AMD EPYC).", "r²SCAN single point (16 atoms, 576 k-points, spin-polarised): 55 s on 16 vCPUs (AMD EPYC).", "Together these used 57 vCPU-minutes."]}}